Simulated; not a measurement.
{"material": "amorphous SiO₂/largely crystalline HfO₂ with an oxide layer of 50% Ce and 50% Zr", "family": "dipole layers between amorphous silica and largely crystalline hafnia", "design": {"dopant": "Ce", "codopant": "Zr", "share": 50}, "added_cations_1e14_per_cm2": {"Ce": 3.63, "Zr": 3.63}, "method": "Learned potentials made this structure. NEP89 quenched the two films, and PET-MAD relaxed them, and then, with every mass set to 25 u, melted the middle of the stack at 5000 K, held it at 3200 K for 4.5 ps, cooled it to 1400 K in 9 ps and then to 100 K, and relaxed it. r²SCAN at 500 eV (PAW, Γ point, dipole correction) then relaxed it for up to 12 steps, towards 0.12 eV/Å. Atoms tagged 0 stayed where the potentials put them, and those tagged 2 moved as one body. The undoped stacks' and crystalline oxides' values were calculated beforehand in the DFT code, with the same PAW files. A threshold shift is the vacuum step of a blank, which is the same stack with a layer of HfO₂, less this stack's.", "check_against_measurements": "This method missed its check: for six elements, differences between mean shifts were 0.32 V off, where 0.25 was allowed and predicting no change gives 0.44. That supports a large change's direction, and not its size. The other quantities are unchecked. No measured shift was compared for Ce. No measured shift was compared for Zr.", "limits": "There is no silicon channel, gate metal or fixed charge, and the layer was put at the interface by hand. The potentials have no explicit long-range electrostatics. PET-MAD's energies favour large dipoles more than r²SCAN's do, so it probably exaggerates differences between layers. The slab's free faces can set its gap. The melt's height is fixed by an assumed volume for each oxide, which the added thickness mostly repeats.", "note": "This is one small glass. Its step scatters from glass to glass by 0.6 to 1.2 V, depending on the layer, so only the mean of many is a prediction. A state's shares are as the DFT code divides it among the atoms, and another division would give other shares.", "zero_of_the_shifts": "The blank only adds HfO₂ to HfO₂, which should shift nothing, yet its vacuum step lies 0.26 ± 0.05 V from that of the stack with no layer, for an unknown cause. So the zero of these shifts is unsure by about that much, and those from the blank were mostly more negative than the measured ones.", "threshold_shift_of_all_cells_V": {"mean": -0.404, "standard_error": 0.06, "cells": 124, "mean_from_the_stack_with_no_layer": -0.144}, "r2SCAN": {"vacuum_step_hafnia_less_silica_eV": 0.339, "slab_gap_eV": 0.207, "highest_filled_state_shares": {"O": 0.96, "Si": 0.0, "Hf": 0.04, "Ce": 0.0, "Zr": 0.0}, "lowest_empty_state_shares": {"O": 0.04, "Si": 0.0, "Hf": 0.0, "Ce": 0.95, "Zr": 0.0}, "threshold_shift_V": -2.161, "largest_force_left_eV_per_angstrom": 0.099, "dopants": {"Ce": {"effective_coordination_number": 4.94, "oxygen_bond_angstrom": 2.254, "share_of_its_oxygens_on_Si": 0.5, "share_of_its_oxygens_on_Hf": 0.45}, "Zr": {"effective_coordination_number": 5.38, "oxygen_bond_angstrom": 2.089, "share_of_its_oxygens_on_Si": 0.37, "share_of_its_oxygens_on_Hf": 0.58}}, "Si_O_Si_bridges": 38, "oxygens_on_one_Si": 20, "O_O_bonds": 0}, "structure_from_the_learned_potentials": {"cell_angstrom": [10.5, 10.5, 29.0], "elements": "O O Si O O O O O O Si Si Si Si O O Si O Si O O O Si Si O O Si O O Si O O O O Si O Si Si O O Si O O O O O O O O Si O O O Si O O O O Si Si Si Si O Si Si O O O O O Si O O Hf O O Hf O Hf Hf O O O Hf Hf O O Hf O Hf O Hf O O O Hf O Hf O O O O O Hf O O O O O O O O O O O O O O O O Hf O O Hf Hf O O O Hf O O Hf Hf O O O Hf O O Hf Hf O Hf Hf Hf O Ce O O O O Zr O O O O Ce Zr O O O Zr Ce Ce O O Zr O O", "tags": "110010010100100011101110111010101001111001101001011001010110000100111010212121212121211122222212111112212222111211112111111211222211222212212122111111111111111111111111", "positions_angstrom": [[6.627, 5.146, 11.26], [4.375, 8.777, 9.662], [0.344, 5.976, 6.03], [9.718, 9.804, 5.219], [4.256, 4.536, 10.142], [4.152, 6.838, 7.717], [7.251, 0.693, 5.103], [9.084, 4.11, 10.747], [0.529, 8.757, 7.337], [7.028, 10.016, 11.183], [0.458, 9.596, 8.709], [3.5, 6.407, 6.29], [4.988, 5.222, 11.467], [6.832, 5.11, 6.58], [0.654, 3.058, 7.762], [5.507, 4.121, 6.448], [6.974, 10.353, 9.604], [9.418, 8.157, 10.996], [7.77, 5.53, 8.935], [6.113, 8.684, 7.723], [2.779, 2.324, 9.054], [4.341, 3.122, 9.304], [8.066, 5.343, 10.511], [4.323, 5.068, 5.833], [0.143, 8.221, 12.022], [2.068, 2.722, 18.767], [8.159, 1.084, 14.657], [5.189, 3.599, 7.956], [1.136, 2.074, 8.903], [5.562, 2.706, 5.576], [4.792, 6.094, 15.062], [8.28, 10.356, 7.306], [7.511, 0.777, 12.128], [6.818, 10.139, 7.989], [4.544, 0.043, 5.187], [5.723, 7.386, 14.995], [6.952, 1.929, 19.091], [3.096, 9.074, 12.288], [9.758, 8.91, 9.581], [5.759, 1.071, 5.74], [3.595, 9.379, 7.337], [5.533, 9.594, 11.734], [9.868, 2.147, 16.372], [9.48, 6.137, 6.96], [1.466, 10.17, 15.394], [8.721, 3.647, 7.31], [3.735, 7.748, 5.328], [1.754, 9.62, 9.75], [0.486, 8.895, 5.703], [0.43, 2.274, 10.339], [8.934, 6.629, 10.923], [1.92, 6.02, 6.508], [4.563, 8.34, 8.141], [9.465, 2.402, 12.595], [1.916, 9.595, 5.258], [4.938, 1.887, 10.167], [0.292, 7.362, 5.134], [4.568, 8.336, 12.376], [8.802, 1.059, 13.165], [8.717, 0.44, 5.835], [3.476, 9.358, 5.709], [0.119, 4.393, 5.551], [10.071, 3.192, 6.546], [10.252, 3.253, 11.472], [9.642, 1.796, 5.833], [0.574, 0.648, 8.333], [4.666, 6.832, 11.734], [10.017, 8.485, 15.156], [6.749, 3.254, 14.088], [8.234, 5.179, 7.447], [8.081, 8.885, 11.556], [5.866, 0.78, 7.336], [6.64, 5.835, 22.37], [5.058, 8.369, 13.897], [4.892, 6.948, 22.079], [6.492, 7.27, 18.561], [6.639, 4.462, 23.842], [4.892, 4.527, 19.784], [1.393, 3.171, 23.47], [6.468, 6.011, 20.113], [3.142, 4.462, 23.841], [4.66, 8.07, 19.359], [8.392, 8.421, 23.466], [1.394, 9.855, 19.351], [1.394, 9.676, 21.884], [0.705, 3.02, 19.569], [9.365, 3.613, 19.839], [2.57, 8.971, 17.806], [3.14, 5.835, 22.368], [3.141, 9.712, 23.842], [10.142, 0.588, 22.366], [10.141, 4.464, 23.843], [3.142, 2.021, 23.897], [6.642, 7.271, 23.895], [6.15, 10.269, 16.658], [1.393, 4.426, 21.887], [9.83, 0.201, 15.728], [8.545, 7.981, 19.29], [10.469, 9.688, 17.675], [4.531, 0.257, 17.767], [9.364, 4.784, 15.171], [8.39, 4.426, 21.888], [8.392, 3.171, 23.47], [10.207, 0.032, 20.146], [10.142, 2.023, 23.894], [3.141, 7.271, 23.893], [4.892, 1.7, 22.08], [10.142, 7.274, 23.894], [10.055, 0.055, 13.488], [3.061, 0.139, 20.238], [6.662, 1.653, 17.517], [8.39, 9.676, 21.882], [6.342, 0.84, 20.15], [8.216, 10.1, 16.804], [2.094, 4.814, 14.934], [2.652, 6.488, 16.921], [8.391, 6.951, 22.079], [3.537, 3.057, 19.377], [5.04, 0.518, 15.149], [4.841, 10.021, 19.648], [3.245, 5.724, 20.249], [3.942, 2.992, 15.112], [3.896, 4.873, 16.233], [6.641, 0.585, 22.37], [2.13, 3.577, 17.319], [1.033, 7.649, 19.241], [10.141, 9.714, 23.836], [1.393, 8.421, 23.466], [4.891, 9.673, 21.885], [1.393, 1.703, 22.08], [8.765, 9.948, 18.846], [1.373, 8.113, 16.364], [4.892, 4.424, 21.885], [6.642, 2.021, 23.896], [6.642, 9.712, 23.841], [4.892, 8.419, 23.469], [0.107, 6.551, 16.822], [8.391, 1.702, 22.079], [3.141, 0.586, 22.371], [9.781, 6.546, 18.672], [1.391, 6.951, 22.078], [3.027, 7.051, 18.769], [10.141, 5.836, 22.371], [4.892, 3.17, 23.468], [7.228, 7.044, 14.526], [3.044, 1.142, 16.142], [5.785, 8.21, 16.425], [4.4, 4.294, 12.668], [1.386, 2.367, 14.759], [6.651, 3.42, 19.564], [2.504, 3.513, 13.427], [6.649, 9.379, 18.618], [1.903, 1.183, 18.182], [5.892, 4.119, 16.587], [10.028, 5.494, 20.292], [7.625, 3.37, 16.107], [8.938, 6.758, 15.492], [0.983, 4.0, 12.183], [4.741, 5.754, 18.111], [7.96, 6.609, 17.247], [0.545, 3.802, 15.93], [5.37, 2.051, 13.395], [3.492, 0.097, 10.442], [8.56, 1.7, 19.188], [1.97, 7.724, 14.513], [1.235, 9.09, 13.414], [3.363, 1.668, 12.665], [9.23, 4.446, 18.098]]}, "structure_after_r2SCAN": {"cell_angstrom": [10.5, 10.5, 29.0], "elements": "O O Si O O O O O O Si Si Si Si O O Si O Si O O O Si Si O O Si O O Si O O O O Si O Si Si O O Si O O O O O O O O Si O O O Si O O O O Si Si Si Si O Si Si O O O O O Si O O Hf O O Hf O Hf Hf O O O Hf Hf O O Hf O Hf O Hf O O O Hf O Hf O O O O O Hf O O O O O O O O O O O O O O O O Hf O O Hf Hf O O O Hf O O Hf Hf O O O Hf O O Hf Hf O Hf Hf Hf O Ce O O O O Zr O O O O Ce Zr O O O Zr Ce Ce O O Zr O O", "tags": "110010010100100011101110111010101001111001101001011001010110000100111010212121212121211122222212111112212222111211112111111211222211222212212122111111111111111111111111", "positions_angstrom": [[6.642, 5.023, 11.211], [4.385, 8.787, 9.657], [0.344, 5.976, 6.03], [9.718, 9.804, 5.219], [4.218, 4.548, 10.063], [4.152, 6.838, 7.717], [7.251, 0.693, 5.103], [9.086, 4.003, 10.728], [0.529, 8.757, 7.337], [7.118, 9.934, 11.138], [0.458, 9.596, 8.709], [3.5, 6.407, 6.29], [5.007, 5.16, 11.378], [6.832, 5.11, 6.58], [0.654, 3.058, 7.762], [5.507, 4.121, 6.448], [7.028, 10.342, 9.585], [9.456, 8.046, 10.93], [7.757, 5.489, 8.929], [6.113, 8.684, 7.723], [2.812, 2.302, 9.024], [4.347, 3.113, 9.284], [8.083, 5.245, 10.488], [4.323, 5.068, 5.833], [0.223, 8.054, 11.893], [2.645, 2.592, 18.49], [8.294, 0.906, 14.598], [5.189, 3.599, 7.956], [1.162, 2.063, 8.885], [5.562, 2.706, 5.576], [5.367, 5.838, 14.816], [8.28, 10.356, 7.306], [7.66, 0.688, 12.047], [6.818, 10.139, 7.989], [4.544, 0.043, 5.187], [6.173, 7.211, 14.71], [7.597, 1.751, 18.731], [3.249, 8.997, 12.193], [9.755, 8.872, 9.544], [5.759, 1.071, 5.74], [3.595, 9.379, 7.337], [5.62, 9.576, 11.676], [10.077, 2.068, 16.137], [9.48, 6.137, 6.96], [1.862, 10.012, 15.094], [8.721, 3.647, 7.31], [3.735, 7.748, 5.328], [1.742, 9.634, 9.76], [0.486, 8.895, 5.703], [0.477, 2.23, 10.328], [8.97, 6.521, 10.868], [1.92, 6.02, 6.508], [4.563, 8.34, 8.141], [9.567, 2.318, 12.597], [1.916, 9.595, 5.258], [5.013, 1.938, 10.171], [0.292, 7.362, 5.134], [4.701, 8.257, 12.264], [8.933, 0.939, 13.103], [8.717, 0.44, 5.835], [3.476, 9.358, 5.709], [0.119, 4.393, 5.551], [10.071, 3.192, 6.546], [10.292, 3.203, 11.457], [9.642, 1.796, 5.833], [0.574, 0.648, 8.333], [4.729, 6.766, 11.599], [10.471, 8.296, 14.879], [7.013, 3.134, 13.746], [8.234, 5.179, 7.447], [8.118, 8.761, 11.51], [5.866, 0.78, 7.336], [7.271, 5.631, 21.971], [5.327, 8.188, 13.733], [5.522, 6.745, 21.68], [7.04, 7.121, 18.181], [7.27, 4.258, 23.443], [5.513, 4.355, 19.368], [2.024, 2.968, 23.071], [7.05, 5.824, 19.703], [3.773, 4.259, 23.442], [5.23, 7.924, 18.999], [9.022, 8.218, 23.067], [1.992, 9.724, 19.006], [2.025, 9.473, 21.484], [1.275, 2.773, 19.324], [9.948, 3.399, 19.532], [3.132, 8.861, 17.433], [3.771, 5.631, 21.968], [3.772, 9.508, 23.443], [10.772, 0.385, 21.967], [10.772, 4.261, 23.444], [3.772, 1.818, 23.498], [7.272, 7.068, 23.496], [6.751, 10.159, 16.22], [2.023, 4.222, 21.487], [10.314, 0.159, 15.539], [9.092, 7.749, 18.857], [11.028, 9.576, 17.354], [5.115, 0.082, 17.364], [9.683, 4.574, 14.859], [9.02, 4.223, 21.488], [9.022, 2.967, 23.07], [10.803, -0.156, 19.802], [10.772, 1.82, 23.495], [3.771, 7.067, 23.493], [5.522, 1.496, 21.68], [10.772, 7.07, 23.495], [10.222, -0.04, 13.349], [3.672, -0.011, 19.836], [7.252, 1.445, 17.18], [9.02, 9.472, 21.483], [6.969, 0.682, 19.776], [8.78, 9.843, 16.526], [2.386, 4.636, 14.752], [3.165, 6.355, 16.582], [9.022, 6.747, 21.679], [4.142, 2.858, 19.048], [5.473, 0.404, 14.779], [5.457, 9.865, 19.278], [3.866, 5.534, 19.847], [4.198, 2.751, 14.766], [4.256, 4.687, 15.918], [7.272, 0.382, 21.97], [2.593, 3.548, 17.129], [1.568, 7.439, 18.712], [10.771, 9.511, 23.436], [2.023, 8.218, 23.067], [5.522, 9.469, 21.486], [2.023, 1.499, 21.68], [9.317, 9.732, 18.571], [1.824, 7.922, 16.12], [5.523, 4.22, 21.485], [7.273, 1.818, 23.496], [7.273, 9.509, 23.442], [5.522, 8.215, 23.069], [0.585, 6.257, 16.395], [9.022, 1.498, 21.679], [3.772, 0.382, 21.971], [10.343, 6.321, 18.29], [2.022, 6.748, 21.678], [3.628, 6.886, 18.416], [10.771, 5.633, 21.971], [5.523, 2.967, 23.069], [7.669, 6.958, 14.143], [3.552, 0.84, 15.875], [6.322, 8.066, 16.112], [4.452, 4.164, 12.536], [1.604, 2.184, 14.689], [7.347, 3.274, 19.135], [2.547, 3.29, 13.297], [7.215, 9.223, 18.265], [2.453, 1.064, 17.844], [6.064, 3.663, 16.397], [10.619, 5.288, 19.894], [7.911, 3.216, 15.753], [9.363, 6.561, 15.113], [1.025, 3.972, 12.128], [5.29, 5.633, 17.724], [8.419, 6.294, 16.86], [0.807, 3.756, 15.918], [5.547, 2.038, 13.05], [3.505, 0.113, 10.498], [9.193, 1.504, 18.818], [2.366, 7.548, 14.253], [1.387, 8.866, 13.269], [3.404, 1.443, 12.375], [9.993, 4.214, 17.707]]}, "run_times": ["melt and quench of 2 cells with the learned potential PET-MAD, 64 runs (168 atoms): 3,961 to 6,236 s each on 4 vCPUs (AMD EPYC, Intel Xeon).", "r²SCAN relaxation, 126 runs (168 atoms): 419 to 7,261 s each on 16 vCPUs (AMD EPYC, Intel Xeon).", "HSE06 single point, 4 runs (168 atoms): 572 to 2,660 s each on 16 vCPUs (AMD EPYC, Intel Xeon).", "r²SCAN relaxation, with no result as it passed its time limit: 21,604 s on 16 vCPUs (AMD EPYC)."]}